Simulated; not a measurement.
{"formula": "CuCl2·2H2O", "space_group": "Pmna", "property": "refractive index and optical absorption", "method": {"name": "r²SCAN+rVV10 by independent particles, moved to HSE06's gap, without excitons, local fields, phonons or spin–orbit coupling", "program": "dft", "known_error": "We have no test on magnets, and in our tests on 54 other crystals with direct gaps over 1.2 eV, it missed the refractive index measured below the gap by 3% on average."}, "notes": ["The onsets share the error of HSE06's gap. In our tests on nine magnetic oxides of copper, HSE06's gap was always wider than the measured one, by 1.4 eV on average.", "The remaining notes are on the crystal's structure and ground state.", "Without a U, the gap in r²SCAN+rVV10 of a compound with moments on an open d shell can be several times too narrow.", "r²SCAN+rVV10 can choose the wrong magnetic order, or give one to a crystal that really has none."], "caution": "Some of these results are doubtful; see the notes after them.", "structure": {"cell": {"a": 7.978, "b": 3.699, "c": 7.24}, "sites": [["Cu", "2a", 0, 0, 0], ["O", "4e", 0.241, 0, 0], ["H", "8i", 0.1883, 0.1388, 0.4156], ["Cl", "4h", 0, 0.3888, 0.2458]], "relaxed_in": "r²SCAN+rVV10", "starting_structure": "a measured one from the Crystallography Open Database"}, "values": {"refractive_index_at_long_wavelengths": 1.7, "electronic_permittivity": 2.91, "refractive_index_at_589_nm": 1.74, "refractive_index_at_589_nm_by_polarisation": {"along a": 1.69, "along b": 1.72, "along c": 1.8}, "birefringence_at_long_wavelengths": 0.09, "birefringence_at_589_nm": 0.103, "abbe_number": 28, "onset_of_direct_absorption_at_1_per_μm_eV": 3.74, "onset_above_band_gap_eV": 0.08, "onset_of_direct_absorption_at_10_per_μm_eV": 3.95, "direct_absorption_at_589_nm_per_μm": 0, "efficiency_of_an_ideal_solar_cell_0.5_μm_thick_by_direct_absorption_percent": 0.5}, "measured": ["Measured: refractive index 1.644 (eriochalcite, at 589 nm).", "Measured: refractive index 1.7 (eriochalcite, at 589 nm).", "Measured: refractive index 1.684 (orthorhombic)."], "ground_state": {"method": "r²SCAN+rVV10", "program": "dft", "energy_above_hull_meV_per_atom": 0, "magnetic_order": "antiferromagnetic"}, "notes_on_the_results": {"notes": ["Every transition is moved up by 2.16 eV, which makes the least direct gap 3.66 eV, as in HSE06. That is also its band gap.", "The transition across r²SCAN+rVV10's least direct gap is forbidden or nearly so: its Kane energy 2|p|²/m is under 0.01 eV. No transition at that point up to 3.0 eV higher has a mean Kane energy of 1 eV.", "Some polarisation reaches 1 per μm at 3.71 eV, and at 3.81 eV all of them do, a spread of 0.10 eV. By axis, it is first reached at 3.81 eV along a, 3.71 eV along b and 3.75 eV along c.", "Up to 11 eV, the mean ε₂, smoothed by 0.1 eV, has peaks of 0.69 at 4.0 eV, 0.99 at 4.8 eV, 2.6 at 5.7 eV and 2.1 at 9.3 eV.", "The shift exceeds the gap that it corrects, so the strength of the absorption near the edge is uncertain. Where that absorption is strong, the index is uncertain too, even at long wavelengths. In a magnet one shift for all transitions is crude, and those within an ion's own shell, which colour many such crystals, are missing. Local fields would lower the index and the absorption most for light polarised perpendicular to its chains."]}, "run_times": {"this_property": ["HSE06 single point with band energies (36 atoms, 3×3×3 k-mesh, bands at 7 k-points, spin-polarised): 1.8 min on 16 vCPUs (AMD EPYC).", "r²SCAN+rVV10 single point with independent-particle optics (36 atoms, 96 k-points, 48-point k-mesh for the optics, 195 bands, k·p interpolation between the k-points, spin-polarised): 75 s on 16 vCPUs (AMD EPYC).", "r²SCAN+rVV10 single point with independent-particle optics (36 atoms, 96 k-points, 1 k-point for the optics, 45 empty bands, spin-polarised): 38 s on 16 vCPUs (AMD EPYC).", "Together these used 59 vCPU-minutes."]}}